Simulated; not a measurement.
{"formula": "C9H12N2O6", "space_group": "P1", "property": "spin–orbit splittings at the band edges", "method": {"name": "r²SCAN with spin–orbit coupling", "program": "dft", "known_error": "In our tests on 11 semiconductors with no atom heavier than tellurium, r²SCAN's split-off energies were typically 5% under the measured ones (in Carrier and Wei, arXiv:cond-mat/0403409), while its gaps are usually too narrow, and its spin splittings have had only one test against measurement (Sakano et al., arXiv:1205.3005)."}, "notes": ["The bands, and so the gap, were made self-consistent with spin–orbit coupling, with no atom moved.", "Coordinates of k are in the reciprocal axes of the conventional cell.", "The remaining notes are on the crystal's structure and ground state.", "In a crystal of molecules, the gap in r²SCAN+rVV10 was typically 35 to 45% narrower than by G₀W₀ in our tests."], "values": {"r²SCAN_gap_without_the_coupling_eV": 3.34, "r²SCAN_gap_with_the_coupling_eV": 3.34, "valence_top_at": "zone-boundary point k = (0.5, 0.5, 0)", "conduction_bottom_at": "Γ", "valence_spin_splitting_meV": 0, "valence_spin_splitting_coefficient_α_eV_Å": "under 0.05", "conduction_spin_splitting_meV": 0, "conduction_spin_splitting_coefficient_α_eV_Å": "under 0.05"}, "structure": {"cell": {"a": 5.014, "b": 6.853, "c": 14.604, "alpha": 82.75, "beta": 87.6, "gamma": 72.18}, "sites": [["C", "1a", 0, 0, 0], ["C", "1a", 0.0026, 0.7912, 0.1435], ["C", "1a", 0.2954, 0.7362, 0.1014], ["C", "1a", 0.2948, 0.1479, 0.5015], ["C", "1a", 0.3109, 0.0361, 0.3532], ["C", "1a", 0.3486, 0.3967, 0.6093], ["C", "1a", 0.3508, 0.8517, 0.427], ["C", "1a", 0.4202, 0.5083, 0.0971], ["C", "1a", 0.4095, 0.1838, 0.4035], ["C", "1a", 0.4546, 0.1981, 0.5746], ["C", "1a", 0.4861, 0.8604, 0.8039], ["C", "1a", 0.5706, 0.1069, 0.8979], ["C", "1a", 0.6404, 0.6951, 0.4265], ["C", "1a", 0.7018, 0.0658, 0.6071], ["C", "1a", 0.7704, 0.2983, 0.7065], ["C", "1a", 0.8223, 0.9511, 0.9314], ["C", "1a", 0.8766, 0.0124, 0.0979], ["C", "1a", 0.8922, 0.7656, 0.8986], ["H", "1a", 0.0393, 0.0081, 0.6952], ["H", "1a", -0.0056, 0.1095, 0.269], ["H", "1a", 0.0379, 0.1472, 0.9749], ["H", "1a", 0.082, 0.643, 0.919], ["H", "1a", 0.0748, 0.2438, 0.5036], ["H", "1a", 0.1167, 0.4212, 0.3472], ["H", "1a", 0.192, 0.775, 0.4211], ["H", "1a", 0.2367, 0.1581, 0.8093], ["H", "1a", 0.2721, 0.4491, 0.0649], ["H", "1a", 0.4288, 0.7942, 0.1416], ["H", "1a", 0.4348, 0.9947, 0.2911], ["H", "1a", 0.4609, 0.4292, 0.1677], ["H", "1a", 0.4535, 0.5719, 0.6995], ["H", "1a", 0.5527, 0.5226, 0.3414], ["H", "1a", 0.6378, 0.1397, 0.4047], ["H", "1a", 0.639, 0.4039, -0.0082], ["H", "1a", 0.6467, 0.0642, 0.0982], ["H", "1a", 0.6656, 0.5817, 0.4879], ["H", "1a", 0.7912, 0.5798, 0.8121], ["H", "1a", 0.7929, 0.9136, 0.5853], ["H", "1a", 0.8012, 0.7716, 0.4297], ["H", "1a", 0.8889, 0.6933, 0.1197], ["H", "1a", 0.9019, 0.2791, 0.1138], ["H", "1a", 0.8716, 0.7131, 0.2674], ["O", "1a", 0.0143, 0.7736, 0.2397], ["O", "1a", 0.0259, 0.1354, 0.3313], ["O", "1a", 0.1272, 0.5292, 0.5874], ["O", "1a", 0.2646, 0.842, 0.0096], ["O", "1a", 0.3141, 0.39, 0.3627], ["O", "1a", 0.3357, 0.8176, 0.7493], ["O", "1a", 0.3155, 0.9336, 0.515], ["O", "1a", 0.4817, 0.2839, 0.9207], ["O", "1a", 0.675, 0.4671, 0.0448], ["O", "1a", 0.6924, 0.5959, 0.3446], ["O", "1a", 0.9104, 0.3381, 0.7661], ["O", "1a", 0.9866, 0.1388, 0.1452], ["N", "1a", 0.4208, 0.0503, 0.8338], ["N", "1a", 0.5226, 0.4313, 0.6743], ["N", "1a", 0.7299, 0.7217, 0.8368], ["N", "1a", 0.8548, 0.1143, 0.671]], "relaxed_in": "r²SCAN+rVV10", "starting_structure": "a measured one from the Crystallography Open Database"}, "ground_state": {"method": "r²SCAN+rVV10", "program": "dft", "energy_above_hull_meV_per_atom": 202, "magnetic_order": "none"}, "notes_on_the_results": {"notes": ["Without the coupling, neither edge is a threefold level that lies clear of the other bands, so no split-off energy is given.", "Spins at the valence edge: the band's two branches lie within 1 meV of each other. Near the zone-boundary point k = (0.5, 0.5, 0) they have no splitting that is linear in k, or one with a coefficient under 0.05 eV Å.", "Spins at the conduction edge: the band's two branches lie within 1 meV of each other. Near Γ they have no splitting that is linear in k, or one with a coefficient under 0.05 eV Å.", "The remaining notes are on the crystal's structure and ground state.", "Its volume ends 5% smaller than in the measured structure from which it began. The calculation leaves out thermal and zero-point expansion."]}, "run_times": {"this_property": ["r²SCAN single point, 2 runs (58 atoms): 17 s (24 k-points) and 28 s (96 k-points) on 16 vCPUs.", "r²SCAN single point with band energies, 2 runs (58 atoms, 24 k-points): 23 s (bands at 14 k-points) and 57 s (bands at 69 k-points) on 16 vCPUs (Intel Xeon).", "r²SCAN+SOC single point with band energies (58 atoms, 24 k-points, with a search for the band edges over many further k-points): 95 s on 16 vCPUs (AMD EPYC).", "Together these used 59 vCPU-minutes."]}}